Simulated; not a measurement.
{"formula": "Ba2LaF8", "space_group": "I4/mmm", "property": "magnetic ordering temperature, exchange couplings and magnons", "method": {"name": "r²SCAN linear response, with a classical Monte Carlo", "program": "The DFT code and UppASD 6.0.2"}, "notes": ["These values belong to the calculated collinear order, which may well not be the real one, and another order would have others.", "The spins are turned slightly, with all the electrons free to relax, and the energy is mapped on E = −Σ J e·e over pairs of unit vectors, so a positive J favours parallel spins.", "The Curie–Weiss temperature is much rougher than an ordering temperature, and can have the wrong sign where couplings compete.", "A coupling's neighbours are the number of such pairs that an atom of its first site has, on average.", "An element's sites are numbered as they come in the structure.", "The remaining notes are on the crystal's structure and ground state.", "r²SCAN can give a metal moments that are too large, or that the real one lacks, and can choose the wrong order."], "caution": "Some of these results are doubtful; see the notes after them.", "structure": {"cell": {"a": 4.148, "c": 19.766}, "sites": [["Ba", "4e", 0, 0, 0.3337], ["La", "2a", 0, 0, 0], ["F", "4d", 0, 0.5, 0.25], ["F", "4e", 0, 0, 0.1555], ["F", "8g", 0, 0.5, 0.0654]], "relaxed_in": "r²SCAN", "starting_structure": "a calculated one from the Alexandria database"}, "values": {"curie_temperature_K": 52, "mean_field_temperature_K": 72, "curie_weiss_temperature_K": 72, "model_keeps_the_order": true, "magnon_bandwidth_meV": 134, "spin_wave_stiffness_meV_Å2": 154, "exchange_stiffness_pJ_per_m": 0.36, "mean_spins_with_what_they_induce_μB": {"F2": 0.5}, "chief_couplings": [{"pair": "F2–F2", "distance_Å": 4.15, "neighbours": 2, "J_meV": 0.69}, {"pair": "F2–F2", "distance_Å": 4.15, "neighbours": 2, "J_meV": 0.0}, {"pair": "F2–F2", "distance_Å": 4.75, "neighbours": 2, "J_meV": 6.32}, {"pair": "F2–F2", "distance_Å": 4.75, "neighbours": 2, "J_meV": 0.0}, {"pair": "F2–F2", "distance_Å": 5.87, "neighbours": 4, "J_meV": 0.1}, {"pair": "F2–F2", "distance_Å": 7.42, "neighbours": 1, "J_meV": 0.36}, {"pair": "F2–F2", "distance_Å": 7.42, "neighbours": 3, "J_meV": 0.02}, {"pair": "F2–F2", "distance_Å": 7.55, "neighbours": 2, "J_meV": 1.68}, {"pair": "F2–F2", "distance_Å": 7.55, "neighbours": 6, "J_meV": 0.0}]}, "ground_state": {"method": "r²SCAN", "program": "dft", "energy_above_hull_meV_per_atom": 54, "magnetic_order": "ferromagnetic"}, "notes_on_the_results": {"notes": ["No d or f shell in it has a moment of over 0.25 μB, so the model takes the atoms with the largest moments for its spins. Such moments needn't act as rigid spins, so its temperatures may be far off.", "An oxide or a halide without a gap is often a false metal, whose couplings can be far from the real crystal's.", "In this calculation it is a metal. The moment on F1 (0.15 μB) counts as induced, and not as a spin. Induced moments are by Hirshfeld's partitioning.", "All of one atom's couplings add up to: F2 +18.5 meV. The model fades them out between 12 and 24 Å, and each sum is of the faded ones, though the chief couplings are given whole. Pairs that the crystal's symmetry relates have different couplings in this order, which no Heisenberg model on a rigid lattice would give. One cause may be that the order strains the cell, so that the pairs' lengths differ from those listed by up to 0.24 Å. The couplings are therefore averaged for all but the magnons, and then add up to: F2 +18.5 meV.", "In the model this order is stable against every small turn, so no spiral, canting or other order lies lower.", "Moments this small change their size as they turn, which the model leaves out, so the temperatures may be wrong by a factor of two or more.", "The magnons are from linear spin-wave theory without anisotropy. Their stiffness is the geometric mean of three principal values that run from 79 to 280 meV Å². The higher magnons would be broadened by the electrons' spin flips. The model holds these small moments at a fixed size, so its magnons may be far off.", "The response is on a k-mesh of 288 points, with a smearing of 0.1 eV.", "A metal's distant couplings converge slowly. In our test on 142 metals of up to 16 atoms, by the force theorem, a k-mesh 1.5 times as fine, with the couplings faded out by 36 Å, changed the mean-field temperature by a median 1%. It changed those stiffnesses and magnon speeds that we would give as values by a median 3%, and one in ten by over 14%, and it reversed the order's stability against small turns in 9 of the metals.", "The remaining notes are on the crystal's structure and ground state.", "A distortion to a lower symmetry strains the crystal by up to 2.1% and shifts atoms by up to 0.09 Å, which is averaged out in the structure that is given.", "The ground state's Fermi level lies about 0.2 eV below a gap of about 6.1 eV, with 1 hole between them for every 11 atoms. The crystal's carriers and moments are those of holes in its anions' p bands. A functional without exact exchange spreads such holes too far, and so can a hybrid on the same symmetric structure. A real crystal would probably trap them, on single anions or in bonds between two, and not be a magnetic metal."]}, "run_times": {"this_property": ["r²SCAN single point (22 atoms, 60 k-points, spin-polarised, light settings): 9 s on 16 vCPUs (AMD EPYC).", "r²SCAN single point with exchange couplings (22 atoms, 288 k-points, spin-polarised): 9.7 min on 16 vCPUs (Intel Xeon).", "UppASD, classical Heisenberg Monte Carlo temperature scan with the model's ground state and spin waves (4 spins and 1,352 couplings per cell, supercells of some thousands of spins): 3.1 min on 2 vCPUs (AMD EPYC).", "Together these used 2.7 vCPU-hours."]}}